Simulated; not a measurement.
{"step": "MoO2(NH)Br2* → MoO2(NH)Br* + Br*", "face": "β-Mo₂N(001)", "about": "Part of a network of reactions for the thermal atomic layer deposition of Mo2N on itself. The slab was cut from the crystal at rev-vdW-DF2's lattice (a = 4.244, c = 7.987 Å), and is 10.3 Å thick, with its lowest 67% of atoms held and Mo and N outermost. In rev-vdW-DF2 it had the lowest surface energy of 12 endings with the film's own formula, of 8 low-index faces that aren't polar, each in its smallest cell. In rev-vdW-DF2's tests of this slab with Cl, CO and an adatom, a finer k-mesh than the energies' moved an energy of adsorption by up to 0.03 eV (1.3%), a wider cell (where the site was the same) by 0.01 eV (0.4%), and more held layers by 0.01 eV (0.6%), where the percentages are of those energies' mean size. In rev-vdW-DF2 3.5% of the bulk crystal's phonon modes are imaginary, down to 125i cm⁻¹, so it may distort, though this slab didn't. By that functional's static energies this ending would take up more N wherever the film is stable, so a lone fragment here binds to a face that would probably be partly covered. Vibrations are taken on a rigid slab, so by the reduced mass the stretch of a bond to one of its N, other than H's, can be a quarter or more too low. The film is taken to be this form of the crystal, though it may grow in another, or be amorphous.", "method": "Plane-wave PAW DFT in our DFT code. rev-vdW-DF2 made the structures and vibrations, from starts that learned potentials proposed, and r²SCAN+rVV10, optB88-vdW and RPBE are single points on those structures. optB88-vdW is close kin to rev-vdW-DF2, so their agreement shows little, and RPBE has no dispersion, so it binds large fragments too weakly. A star marks what is adsorbed. Each fragment is alone in its cell on a clean face, where a film that grows is crowded and rough. Energies are electronic, with no zero-point energy unless they say so. The slab is Mo72N36, with its lowest 72 atoms held, in a cell of 1.08 nm² by 27.5 Å, with a dipole correction. Its k-mesh is 2×2 shifted for structures and 3×3 shifted for energies, which are extrapolated from a Gaussian smearing of 0.2 eV. Each energy had a search for lower electronic states. rev-vdW-DF2's also tested for a magnet, and the other methods have spin only where it found one. Wavenumbers are with the slab held still, so by the reduced mass the stretch of a bond to one of its atoms is too low, by up to about half where that atom is much the lighter. Reactants and products are each at their lowest found, and apart, from runs that aren't among those timed here. Atoms count as bonded within 1.22 times the sum of their covalent radii plus 0.1 Å, and hollows of different stacking aren't told apart.", "search": "The learned potential PET-MAD began 18 scans and 40 guesses with the bonds half made, and refined the lowest, which it also tried at 24 other places. Another learned potential climbed from 32 copies of the lowest tops. DFT tried 2 of the lowest paths, and a lower one may exist. Moves between sites and conformers are taken to be faster than the step. One calculator jumped between all these structures, which is the likely cause of any warning on its trajectory's energy.", "known_errors": ["Against 15 barriers of small molecules on Ru, Rh, Ir and NiAl, derived from measurements (three are those of functionals that match molecular beams, one of them RPBE), the mean absolute error was 0.41 eV (46% of the mean size) in rev-vdW-DF2, 0.50 (55%) in r²SCAN+rVV10, 0.35 (39%) in optB88-vdW and 0.16 (18%) in RPBE. On average rev-vdW-DF2 put the 7 from the gas 0.56 eV (77%) too low, the 5 splittings on the surface 0.29 eV (31%) too low and the 3 recombinations 0.28 eV (22%) too high. In rev-vdW-DF2, 29 differences between them of over 0.2 eV (0.87 on average) were 58% off, and 86% had the right sign. So rev-vdW-DF2 missed our pass mark (0.2 eV and 25%, with differences under 50% off and 85% right in sign). RPBE met it. Trends between faces are barely tested. No measured case had a halogen, a precursor or a large ligand, or was on Mo or a silicide.", "In all 26 whole reactions that were checked against tabulated enthalpies (of metal halides, carbonyls and RuO₄), all four methods put the way from the gaseous precursor to the film too far uphill, by a mean 1.6 to 1.9 eV a molecule (47% to 57% of the mean size). Their spread doesn't show this error, and how it's shared among the steps is unknown.", "A random 162 steps were searched again on PET-MAD alone, about three times as hard and from another seed. In rev-vdW-DF2 its top was over 0.1 eV lower (about 14% of a typical barrier) in 24, and that much higher in 11. Only 10 of the lower ones were converged saddles that lead to the products, and those were at most 0.5 eV lower.", "As a test of the program alone, VASP made r²SCAN+rVV10 single points on the same structures for 1099 steps of smaller fragments without spin. Its barriers differed from our DFT code's by a mean 0.004 eV (0.6% of their mean size), and by at most 0.03."], "outcome": "The top is a saddle that was converged on DFT's forces, with a negative curvature along its mode. DFT relaxations from its two sides gave the structures before and after it. Those could stop at 0.05 eV/Å, so either may be a shelf and no true minimum.", "top_above_the_reactants_eV": {"rev-vdW-DF2": 0.02, "r²SCAN+rVV10": 0.01, "optB88-vdW": 0.02, "RPBE": 0.02, "range": "0.01 eV, of values near zero (0.01 eV without RPBE)"}, "reaction_energy_eV": {"rev-vdW-DF2": -1.4, "r²SCAN+rVV10": -1.5, "optB88-vdW": -1.34, "RPBE": -1.03, "range": "0.47 eV, 36% of their mean size (0.16 eV without RPBE)", "signs": "agree"}, "rates": {"about": "By transition-state theory, at kT/h over the highest in free energy of the top and the two sides, with no tunnelling, diffusion or count of equivalent paths. Where two fragments meet, a constant is per site, and is to be multiplied by both coverages. The adsorbate's atoms vibrate harmonically on a rigid slab, with imaginary modes and those under 50 cm⁻¹ raised to that, which understates the entropy of what is loosely bound.", "°C": [200, 300, 400], "forward": {"rev-vdW-DF2_zero_point_change_to_the_top_eV": -0.01, "rev-vdW-DF2_prefactor_over_the_top_at_300_°C_per_s": "4.4e+12", "log10_rate_constant_per_s": {"rev-vdW-DF2": [12.5, 12.6, 12.6], "r²SCAN+rVV10": [12.6, 12.7, 12.7], "optB88-vdW": [12.6, 12.6, 12.6], "RPBE": [12.6, 12.6, 12.6], "range": [0.1, 0.1, 0.1], "range_without_RPBE": [0.1, 0.1, 0.1]}}, "backward": {"rev-vdW-DF2_zero_point_change_to_the_top_eV": -0.02, "rev-vdW-DF2_prefactor_over_the_top_at_300_°C_per_s": "7.6e+12", "log10_rate_constant_per_s": {"rev-vdW-DF2": [-2.1, 0.5, 2.4], "r²SCAN+rVV10": [-3.0, -0.2, 1.7], "optB88-vdW": [-1.4, 1.1, 2.9], "RPBE": [1.9, 3.8, 5.2], "range": [4.9, 4.0, 3.5], "range_without_RPBE": [1.6, 1.3, 1.2]}}}, "in_rev-vdW-DF2": {"apart": {"MoO2(NH)Br2*": "Mo to 4 Mo; Br to 1 Mo; N to 1 Mo; O to 1 Mo (×2)", "MoO2(NH)Br*": "Mo to 4 Mo; Br to 1 Mo; N to 1 Mo; O to 1 Mo (×2)", "Br*": "Br to 4 Mo"}, "along_the_path": {"before": {"eV_against_the_top_on_the_structures_mesh": -0.03, "parting_Mo1–Br3_Å": 2.87, "bonded": "Mo to 4 Mo; Br to 1 Mo; N to 1 Mo; O to 1 Mo (×2)"}, "top": {"eV_against_the_top_on_the_structures_mesh": 0.0, "parting_Mo1–Br3_Å": 3.24, "bonded": "Mo to 4 Mo; Br to 1 Mo; N to 1 Mo; O to 1 Mo (×2)"}, "after": {"eV_against_the_top_on_the_structures_mesh": -0.15, "parting_Mo1–Br3_Å": 4.25, "bonded": "Mo to 4 Mo; Br to 3 Mo; N to 1 Mo; O to 1 Mo (×2)"}}, "at_the_top": {"bonds_to_the_slab_Å": {"Mo1–Mo(s)": [2.84, 2.96, 2.97, 3.37], "Br3–Mo(s)": [2.58], "N4–Mo(s)": [1.97], "O6–Mo(s)": [1.94], "O7–Mo(s)": [1.94]}, "own_bonds_Å": {"Mo1–Br2": 2.48, "Mo1–N4": 1.9, "N4–H5": 1.02, "Mo1–O6": 1.89, "Mo1–O7": 1.89}, "bader_charge_e": -1.84, "bader_charges_e": {"Mo1": 1.81, "Br2": -0.43, "Br3": -0.5, "N4": -1.11, "H5": 0.39, "O6": -0.99, "O7": -0.99}, "work_function_eV": {"clean": 4.15, "with_it": 5.24}, "d_band_centre_of_the_bonded_atoms_when_clean_eV": -0.3, "largest_move_of_a_slab_atom_Å": 0.18, "wavenumbers_cm-1": "38i 33 37 53 73 113 114 162 222 238 262 274 402 450 491 530 576 585 679 850 3380", "structure_Å": "Mo1 0.00 0.00 1.98; Br2 0.13 0.13 4.45; Br3 -2.30 -2.28 2.09; N4 1.34 1.33 1.81; H5 1.85 1.83 2.54; O6 -1.56 1.05 1.77; O7 1.04 -1.57 1.76; Mo(s) -1.72 -1.71 -0.36; Mo(s) 1.32 1.31 -0.17; Mo(s) -1.61 1.24 -0.16; Mo(s) 1.25 -1.62 -0.16"}}, "doubts": ["Some of these results are doubtful; see the notes after them."], "notes_on_the_results": {"doubts": ["MoO2(NH)Br* had the program's warning on its electronic state: density in vacuum."]}, "run_times": ["a search for a fragment's poses with the learned potential PET-MAD (115 atoms): 1,763 s on 16 vCPUs (AMD EPYC).", "a search for a step's saddles with the learned potential PET-MAD (115 atoms): 1,622 s on 16 vCPUs (AMD EPYC).", "rev-vdW-DF2 search for a saddle and its ends in our DFT code, with the learned potential PET-MAD choosing the steps (115 atoms): 3,295 s on 16 vCPUs (Intel Xeon).", "rev-vdW-DF2 relaxation of a slab in our DFT code (108 atoms): 56 s on 16 vCPUs (AMD EPYC).", "rev-vdW-DF2 single point on a slab in our DFT code, with a search for lower electronic states, 3 runs (108 to 115 atoms): 31 to 1,487 s each on 16 vCPUs (AMD EPYC, Intel Xeon).", "r²SCAN+rVV10 single point on a slab in our DFT code, with a search for lower electronic states, 2 runs (108 to 115 atoms): 227 to 680 s each on 16 vCPUs (AMD EPYC, Intel Xeon).", "optB88-vdW single point on a slab in our DFT code, with a search for lower electronic states, 2 runs (108 to 115 atoms): 85 to 95 s each on 16 vCPUs (AMD EPYC, Intel Xeon).", "RPBE single point on a slab in our DFT code, with a search for lower electronic states, 2 runs (108 to 115 atoms): 115 to 122 s each on 16 vCPUs (AMD EPYC, Intel Xeon).", "searches for saddles and their ends with a learned potential, and not DFT (115 atoms): 19 s on one shared H100.", "rev-vdW-DF2 force constants of an adsorbate by finite differences in our DFT code, 2 runs (115 atoms): 890 to 1,333 s each on 16 vCPUs (Intel Xeon)."]}